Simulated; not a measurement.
{"formula": "SbOF3", "space_group": "Cmcm", "property": "spin–orbit splittings at the band edges", "method": {"name": "r²SCAN with spin–orbit coupling", "program": "dft", "known_error": "In our tests on 11 semiconductors with no atom heavier than tellurium, r²SCAN's split-off energies were typically 5% under the measured ones (in Carrier and Wei, arXiv:cond-mat/0403409), while its gaps are usually too narrow, and its spin splittings have had only one test against measurement (Sakano et al., arXiv:1205.3005)."}, "notes": ["The bands, and so the gap, were made self-consistent with spin–orbit coupling, with no atom moved.", "The crystal has an inversion, which with time reversal keeps every level twofold, so no band's spins are split.", "Coordinates of k are in the reciprocal axes of the conventional cell.", "The remaining notes are on the crystal's structure and ground state.", "The gap of a halide in r²SCAN+rVV10 is typically 25 to 35% too narrow, by our tests."], "caution": "The crystal's structure or ground state is in some doubt; see the notes after the results.", "structure": {"cell": {"a": 8.289, "b": 5.493, "c": 5.591}, "sites": [["Sb", "4c", 0, 0.2248, 0.25], ["O", "4a", 0, 0, 0], ["F", "4b", 0, 0.5, 0], ["F", "8g", 0.2208, 0.2857, 0.25]], "relaxed_in": "r²SCAN+rVV10", "starting_structure": "a calculated one from the Alexandria database"}, "values": {"r²SCAN_gap_without_the_coupling_eV": 2.48, "r²SCAN_gap_with_the_coupling_eV": 2.48, "valence_top_at": "zone-boundary point k = (1, 0, 0)", "conduction_bottom_at": "Γ", "valence_spin_splitting_meV": 0, "valence_spin_splitting_coefficient_α_eV_Å": 0, "conduction_spin_splitting_meV": 0, "conduction_spin_splitting_coefficient_α_eV_Å": 0}, "ground_state": {"method": "r²SCAN+rVV10", "program": "dft", "energy_above_hull_meV_per_atom": 23, "magnetic_order": "none"}, "notes_on_the_results": {"notes": ["Without the coupling, neither edge is a threefold level that lies clear of the other bands, so no split-off energy is given.", "The remaining notes are on the crystal's structure and ground state.", "Another structure of this formula, one built by analogy with a form of IOF₃, in space group P2_12_12_1, whose strongest bonds, judged by their lengths, form a three-dimensional network, lies 17 meV per atom below the crystal."]}, "run_times": {"this_property": ["r²SCAN single point, 2 runs (10 atoms): 8 s (72 k-points) and 8 s (300 k-points) on 4 vCPUs (Intel Xeon).", "r²SCAN single point with band energies, 2 runs (10 atoms, 72 k-points): 5 s (bands at 8 k-points) and 14 s (bands at 92 k-points) on 4 vCPUs (Intel Xeon).", "r²SCAN+SOC single point with band energies (10 atoms, 72 k-points, with a search for the band edges over many further k-points): 5 s on 16 vCPUs (Intel Xeon).", "Together these used 3.7 vCPU-minutes."]}}